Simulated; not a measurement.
{"title": "On α-AlF₃(11-20), one Al atom takes 2 Me₂amd in exchange for the surface's halide", "sort": "ligand exchange", "process": "A model of a step in thermal atomic layer etching. Materials and reagents are varied systematically, so this pair needn't be a known or workable etch.", "surface": "α-AlF₃(11-20). The reacting atom is one of the top Al atoms, chosen for its low coordination. It starts with 5 F as neighbours, of which 1 F is terminal.", "notation": "Each energy is that of its equation's right side less the left, so it's negative where energy is released. What isn't in square brackets is a gas. Me₂amd is N,N'-dimethylacetamidinate.", "series": [{"series": "On fluorides and fluorinated surfaces, a metal atom takes 2 Me₂amd in exchange for the surface's halide", "what_changes": "the surface", "here": "α-AlF₃(11-20)"}, {"series": "On surfaces of AlF₃, a metal atom takes 2 Me₂amd in exchange for the surface's halide", "what_changes": "the face or the site", "here": "α-AlF₃(11-20)"}, {"series": "On α-AlF₃(11-20), one Al atom takes 2 of an anionic ligand in exchange for the surface's halide", "what_changes": "the ligand", "here": "Me₂amd"}, {"series": "On α-AlF₃(11-20), one Al atom takes one Me₂amd after another", "what_changes": "their number", "here": 2}], "method": {"slab": "The slab was cut from the crystal, at r²SCAN+rVV10's lattice, as a stoichiometric and nonpolar one whose ending the learned potential PET-MAD chose. Both its sides were relaxed in r²SCAN+rVV10 before its lowest atoms were held. For this record DFT relaxed all but the 20 held atoms of the slab's 128 (Al₃₂F₉₆), in a periodic cell of 11.85 by 12.49 Å at 69° (1.39 nm²) that is 30 Å high.", "dft": "Plane-wave PAW DFT in our DFT code, with a cutoff of 570 eV (around which the plane waves fade out), the Γ point alone, Gaussian smearing of 0.02 eV and a dipole correction. Each gas is one molecule in a box, at the same cutoff. Structures were converged on r²SCAN+rVV10's own forces, to 0.03 eV/Å unless a doubt says otherwise, by our optimiser, in which a learned potential only chooses the next point. Each energy is then a single point with a search for lower electronic states, magnetic ones included. The values in HSE06-D3(BJ), rev-vdW-DF2, RPBE and ωB97M-V are such single points on r²SCAN+rVV10's structures, and not those methods' own minima or saddles. RPBE has no dispersion term, so can put a state that dispersion binds, as it does a large adsorbed molecule, far too high.", "search": "Each changed surface was searched with the potential PET-MAD-S 1.6, learned from r²SCAN without spin, with D3(BJ) added, in 144 to 480 relaxations from random starts, short hot dynamics, ligands placed anew and hops of anions. Only forms in which every ligand is whole and bonded to the reacting atom, and no other metal atom has moved by over 1.6 Å, were counted. Those counts include a deeper search, from new starts and with more moves of anions, for the surface with 2 Me₂amd on its Al atom and 2 F fewer and the surface without its Al atom and 3 F. The vacancy was also searched without the limit on moves. Molecules' shapes and spins were searched with the learned potential OrbMol-v2. DFT relaxed the lowest one or few of each, and its own lowest is given. A lower form may exist.", "crystal": "The bulk crystal is AlF₃ in the space group R-3c, relaxed in r²SCAN+rVV10, with a 5×5×5 mesh of k-points."}, "known_errors": ["This sort missed our check against the temperatures at which chlorosilanes and TiCl₄ begin to etch fluoride powders, which tests only an order. Over 17 cases, the energy of an atom's whole removal from one flat face in r²SCAN+rVV10 put 28 of 38 like pairs (74%) in the measured order, where the mark was 75% and chance gives 50%. Those cases rest on seven slabs, and no other ligand or sort of surface was tested.", "A search with twice the effort and another seed led DFT to a form of one of the changed surfaces over 0.1 eV lower in 11 of 46 repeated cases (by up to 1.33 eV). Those repeats were made without any deeper search. On halides, slabs with 1.5 to 2.1 times the atoms changed 12 cases' energies by 0.076 eV on average (2.1% of their mean size), and by at most 0.22. VASP, on the same structures and where it found the same total moments, changed 26 cases' energies by 0.035 eV on average (1.3% of their mean size), and by at most 0.18. A finer k-mesh changed 24 cases' energies by 0.007 eV on average (0.2% of their mean size), and by at most 0.08.", "With two or more ligands on the atom, one search alone can miss a far lower form. ", "Molecules and crystals passed our check of the changes between like cases, against measured or tabulated enthalpies, which include the vibrations that these energies lack. r²SCAN+rVV10's mean errors, with their shares of the enthalpies' mean size, were 0.17 eV (5%) for 19 sublimations of halides, 0.10 eV (9%) for 13 gaseous dimers and adducts, 0.31 eV (33%) for 9 gas reactions that each exchange two to four F for Cl (half of it from InF₃ alone) and 0.33 eV (35%) for 4 reactions that form gaseous acetylacetonates. In the first two groups its values mostly lie above the enthalpies. On r²SCAN+rVV10's structures the four shares were 4, 8, 50 and 52% in HSE06-D3(BJ); 11, 10, 39 and 46% in rev-vdW-DF2; 43, 42, 41 and 53% in RPBE; 4, 5, 35 and 24% in ωB97M-V.", "Energies are electronic ones, extrapolated to no smearing, with no zero-point, thermal or entropy terms and no spin–orbit coupling. They hold for this slab and coverage, and the slab's size wasn't varied for this case.", "These are differences between minima. No barrier was calculated, nor any decomposition of the ligands, and each gas is the one written molecule, though some would condense or form larger ones."], "values": [{"quantity": "energy to take up the last ligand from its acid", "definition": "[the surface with 1 Me₂amd on its Al atom and 1 F fewer] + H(Me₂amd) → [the surface with 2 Me₂amd on its Al atom and 2 F fewer] + HF", "eV": {"r²SCAN+rVV10": -0.41, "HSE06-D3(BJ)": -0.4, "rev-vdW-DF2": -0.29, "RPBE": 1.11, "ωB97M-V": -0.48}, "agreement": "The 4 methods with dispersion agree on the sign, and span 0.19 eV, or 46% of r²SCAN+rVV10's value. RPBE, without dispersion, has the opposite sign to r²SCAN+rVV10."}, {"quantity": "energy for the atom to leave with its ligands", "definition": "[the surface with 2 Me₂amd on its Al atom and 2 F fewer] → [the surface without its Al atom and 3 F] + AlF(Me₂amd)₂", "eV": {"r²SCAN+rVV10": 5.8, "HSE06-D3(BJ)": 5.28, "rev-vdW-DF2": 4.84, "RPBE": 1.56, "ωB97M-V": 5.72}, "agreement": "The 4 methods with dispersion agree on the sign, and span 0.96 eV, or 17% of r²SCAN+rVV10's value. RPBE, without dispersion, has the same sign as r²SCAN+rVV10."}, {"quantity": "energy for the atom to leave as its plain halide", "definition": "[the starting surface] → [the surface without its Al atom and 3 F] + AlF₃", "eV": {"r²SCAN+rVV10": 4.28, "HSE06-D3(BJ)": 3.91, "rev-vdW-DF2": 3.52, "RPBE": 2.24, "ωB97M-V": 4.06}, "agreement": "The 4 methods with dispersion agree on the sign, and span 0.76 eV, or 18% of r²SCAN+rVV10's value. RPBE, without dispersion, has the same sign as r²SCAN+rVV10."}, {"quantity": "energy of the whole removal from this site", "definition": "[the starting surface] + 2 H(Me₂amd) → [the surface without its Al atom and 3 F] + AlF(Me₂amd)₂ + 2 HF", "eV": {"r²SCAN+rVV10": 4.48, "HSE06-D3(BJ)": 3.98, "rev-vdW-DF2": 3.77, "RPBE": 2.77, "ωB97M-V": 4.27}, "agreement": "The 4 methods with dispersion agree on the sign, and span 0.71 eV, or 16% of r²SCAN+rVV10's value. RPBE, without dispersion, has the same sign as r²SCAN+rVV10."}, {"quantity": "energy of the vacancy's healing", "definition": "[the surface without its Al atom and 3 F] → [the surface without its Al atom and 3 F, with its other metal atoms free to change sites]", "eV": {"HSE06-D3(BJ)": -0.85, "rev-vdW-DF2": -0.84, "RPBE": -0.67, "ωB97M-V": -0.92}}, {"quantity": "energy of the whole removal from the bulk crystal", "definition": "[one Al atom's share of the bulk crystal] + 2 H(Me₂amd) → AlF(Me₂amd)₂ + 2 HF", "eV": {"r²SCAN+rVV10": 3.63, "HSE06-D3(BJ)": 3.2, "rev-vdW-DF2": 3.08, "RPBE": 2.34, "ωB97M-V": 3.47}, "agreement": "The 4 methods with dispersion agree on the sign, and span 0.55 eV, or 15% of r²SCAN+rVV10's value. RPBE, without dispersion, has the same sign as r²SCAN+rVV10."}], "notes": ["The energies of leaving and removal are to the vacancy at the atom's own site. Adding the energy of healing gives them once its neighbours have moved."], "states": {"about": "All of these are r²SCAN+rVV10's, unless a key names another method. An atom's number is its place in the cell, and a bonded neighbour is any atom within about 1.3 times the sum of the covalent radii. A slab's gap and edges are those of the whole thin slab at its k-points, surface states and underside included, so they aren't the material's own. Where a molecule has no bound empty level, its LUMO is a state of its box. The dipole is the whole cell's, and is positive where its positive end is on top. Numbers differ from state to state. Positions are those of the reacting atom, its ligands and their bonded neighbours, or of the atoms around a vacancy, with the vacuum along +z.", "each": [{"state": "the starting surface", "formula": "Al₃₂F₉₆", "bonded_neighbours_Å": {"Al32": "F117 1.64, F90 1.76, F87 1.79, F86 1.81, F102 1.83"}, "bonds_that_tie_it_to_the_surface_Å": {"Al32": [1.76, 1.79, 1.81, 1.83]}, "bader_charges_e": {"Al32": 2.65}, "gap_eV": {"r²SCAN+rVV10": 7.12, "HSE06-D3(BJ)": 8.54}, "band_edges_from_the_vacuum_eV": {"r²SCAN+rVV10": {"highest_filled": -10.54, "lowest_empty": -3.43}, "HSE06-D3(BJ)": {"highest_filled": -11.74, "lowest_empty": -3.2}}, "dipole_e_Å": 0.0, "positions_Å": "Al32 2.21 5.83 14.37; F86 1.20 7.26 14.83; F87 0.74 5.15 13.60; F90 2.78 6.72 12.96; F102 3.07 4.34 13.75; F117 3.17 5.92 15.69"}, {"state": "the surface with 1 Me₂amd on its Al atom and 1 F fewer", "formula": "Al₃₂C₄H₉N₂F₉₅", "other_starts_relaxed_by_dft_lie_higher_by_eV": [0.0, 0.11, 0.18], "bonded_neighbours_Å": {"Al32": "F101 1.77, F86 1.77, F89 1.78, F116 1.82, N132 1.84"}, "bonds_that_tie_it_to_the_surface_Å": {"Al32": [1.77, 1.77, 1.78, 1.82]}, "ligands'_bonds_to_metal_atoms_Å": ["Me₂amd: N128–Al24 1.94, N132–Al32 1.84"], "rise_from_its_starting_place_Å": 0.03, "bader_charges_e": {"Al32": 2.62, "N128": -1.43, "N132": -1.48, "sum over the ligands": -0.75}, "gap_eV": {"r²SCAN+rVV10": 4.48, "HSE06-D3(BJ)": 5.35}, "dipole_e_Å": 1.12}, {"state": "the surface with 2 Me₂amd on its Al atom and 2 F fewer", "formula": "Al₃₂C₈H₁₈N₄F₉₄", "bonded_neighbours_Å": {"Al32": "F102 1.79, F86 1.86, F87 1.88, F90 1.91, N146 1.93, N131 1.96"}, "bonds_that_tie_it_to_the_surface_Å": {"Al32": [1.79, 1.86, 1.88, 1.91]}, "ligands'_bonds_to_metal_atoms_Å": ["Me₂amd: N127–Al24 1.93, N131–Al32 1.96", "Me₂amd: N142–Al24 1.96, N146–Al32 1.93"], "rise_from_its_starting_place_Å": 0.22, "bader_charges_e": {"Al32": 2.62, "N127": -1.41, "N131": -1.42, "N142": -1.42, "N146": -1.41, "sum over the ligands": -1.56}, "gap_eV": {"r²SCAN+rVV10": 3.86, "HSE06-D3(BJ)": 4.7}, "band_edges_from_the_vacuum_eV": {"r²SCAN+rVV10": {"highest_filled": -5.35, "lowest_empty": -1.49}, "HSE06-D3(BJ)": {"highest_filled": -5.91, "lowest_empty": -1.21}}, "dipole_e_Å": 1.51, "positions_Å": "Al24 3.94 2.99 14.59; Al32 2.19 5.69 14.59; F86 1.25 7.26 14.89; F87 0.74 5.28 13.47; F90 2.79 6.68 13.07; F102 3.06 4.34 13.80; N127 2.46 2.47 15.72; C128 2.49 1.09 16.22; C129 1.67 3.32 16.40; C130 1.12 2.87 17.73; N131 1.37 4.55 15.96; C132 0.34 5.28 16.72; H133 2.84 0.44 15.42; H134 3.18 0.96 17.06; H135 1.51 0.74 16.53; H136 0.17 2.34 17.61; H137 0.95 3.71 18.39; H138 1.82 2.19 18.21; H139 0.76 5.86 17.55; H140 -0.16 5.99 16.06; H141 -0.43 4.61 17.11; N142 4.77 4.13 15.96; C143 5.80 3.40 16.71; C144 4.46 5.35 16.40; C145 5.01 5.81 17.73; N146 3.67 6.20 15.72; C147 3.63 7.58 16.22; H148 6.31 2.72 16.03; H149 5.38 2.79 17.52; H150 6.56 4.07 17.11; H151 5.96 6.33 17.61; H152 4.31 6.48 18.21; H153 5.17 4.96 18.39; H154 4.62 7.93 16.54; H155 2.95 7.72 17.07; H156 3.29 8.24 15.43"}, {"state": "H(Me₂amd)", "formula": "C₄H₁₀N₂", "other_starts_relaxed_by_dft_lie_higher_by_eV": [0.05], "bonded_neighbours_Å": {"H1": "N2 1.00"}, "bader_charges_e": {"H1": 0.39, "N6": -1.24}}, {"state": "HF", "formula": "HF", "bonded_neighbours_Å": {"H1": "F2 0.92"}, "bader_charges_e": {"H1": 0.72, "F2": -0.72}}, {"state": "the surface without its Al atom and 3 F", "formula": "Al₃₁F₉₃", "other_starts_relaxed_by_dft_lie_higher_by_eV": [0.06, 0.1, 0.26, 0.53], "bonded_neighbours_Å": {"F113": "Al21 1.68", "F85": "Al16 1.67", "Al21": "F113 1.68, F88 1.82, F90 1.83, F87 1.83, F101 1.85, F89 1.87", "Al30": "F112 1.61, F73 1.71, F83 1.71, F108 1.75", "Al24": "F116 1.61, F106 1.71, F98 1.71, F104 1.71"}, "gap_eV": {"r²SCAN+rVV10": 6.67, "HSE06-D3(BJ)": 8.06}, "dipole_e_Å": 0.44, "positions_Å": "Al21 15.94 7.26 12.10; Al24 15.96 2.72 14.42; Al30 12.26 8.63 14.19; F85 12.39 5.20 13.55; F113 14.55 6.82 12.94"}, {"state": "AlF(Me₂amd)₂", "formula": "AlC₈H₁₈N₄F", "bonded_neighbours_Å": {"Al1": "F2 1.68, N18 1.92, N3 1.92, N22 2.00, N7 2.00, C20 2.38, C5 2.38"}, "bader_charges_e": {"Al1": 2.56, "F2": -0.9, "N3": -1.46, "N7": -1.42, "N18": -1.46, "N22": -1.43}, "homo_lumo_gap_eV": {"r²SCAN+rVV10": 4.32, "HSE06-D3(BJ)": 4.81}, "positions_Å": "Al1 9.68 10.57 9.75; F2 9.97 11.30 11.23; N3 10.69 9.03 9.24; C4 11.84 8.58 8.50; C5 9.81 8.19 9.80; C6 9.99 6.71 9.83; N7 8.81 8.86 10.33; C8 7.77 8.26 11.13; H9 12.36 9.45 8.11; H10 12.55 8.02 9.12; H11 11.58 7.95 7.64; H12 10.09 6.33 8.81; H13 9.16 6.20 10.31; H14 10.92 6.45 10.35; H15 8.17 7.69 11.98; H16 7.14 9.04 11.53; H17 7.13 7.58 10.54; N18 8.34 11.29 8.58; C19 6.96 11.18 8.19; C20 9.21 12.12 8.00; C21 8.82 13.08 6.93; N22 10.42 11.95 8.50; C23 11.54 12.78 8.16; H24 6.49 10.40 8.78; H25 6.85 10.90 7.13; H26 6.40 12.11 8.35; H27 9.67 13.67 6.58; H28 8.05 13.76 7.29; H29 8.40 12.54 6.07; H30 11.86 12.66 7.12; H31 11.36 13.84 8.34; H32 12.39 12.49 8.80"}, {"state": "AlF₃", "formula": "AlF₃", "bonded_neighbours_Å": {"Al1": "F4 1.63, F3 1.63, F2 1.63"}, "bader_charges_e": {"Al1": 2.6, "F4": -0.87}}, {"state": "the surface without its Al atom and 3 F, with its other metal atoms free to change sites", "formula": "Al₃₁F₉₃", "other_starts_relaxed_by_dft_lie_higher_by_eV": [0.0, 0.1], "bonded_neighbours_Å": {"F88": "Al30 1.76, Al21 1.79", "F85": "Al16 1.80, Al30 1.84", "Al30": "F113 1.63, F88 1.76, F73 1.78, F85 1.84, F83 1.87", "F100": "Al24 1.64", "Al27": "F111 1.62, F108 1.68, F109 1.72, F107 1.72"}, "gap_eV": {"r²SCAN+rVV10": 6.77, "HSE06-D3(BJ)": 8.18}, "dipole_e_Å": 0.13}]}, "run_times": ["r²SCAN+rVV10 relaxation in our DFT code, with the learned potential PET-MAD choosing the steps, 14 runs (124 to 156 atoms): 43 to 453 s each on 16 vCPUs (AMD EPYC, Intel Xeon).", "r²SCAN+rVV10 single point in our DFT code, with a search for lower electronic states, 14 runs (124 to 156 atoms): 50 to 272 s each on 16 vCPUs (AMD EPYC, Intel Xeon, Intel Xeon 6975P-C).", "search for low forms with the learned potential PET-MAD and D3(BJ), 7 runs (124 to 156 atoms): 1,479 to 3,736 s each on 16 vCPUs (AMD EPYC, Intel Xeon).", "search for low forms with the learned potential PET-MAD and D3(BJ) (128 atoms): 2,065 s on 32 vCPUs (Intel Xeon).", "rev-vdW-DF2 single point in our DFT code, with a search for lower electronic states, 5 runs (124 to 156 atoms): 34 to 81 s each on 16 vCPUs (AMD EPYC, Intel Xeon).", "RPBE single point in our DFT code, with a search for lower electronic states, 5 runs (124 to 156 atoms): 24 to 78 s each on 16 vCPUs (AMD EPYC, Intel Xeon).", "HSE06-D3(BJ) single point in our DFT code, with a search for lower electronic states, 3 runs (124 to 128 atoms): 11 s each on one H200.", "ωB97M-V single point in our DFT code, with a search for lower electronic states, 3 runs (124 to 128 atoms): 23 to 42 s each on one H200.", "HSE06-D3(BJ) single point in our DFT code, with a search for lower electronic states, 2 runs (142 to 156 atoms): 16 to 21 s each on one H100.", "ωB97M-V single point in our DFT code, with a search for lower electronic states, 2 runs (142 to 156 atoms): 31 to 35 s each on one H100.", "search for a molecule's low forms with the learned potential OrbMol-v2, 4 runs (2 to 32 atoms): 16 to 201 s each on 8 vCPUs (AMD EPYC).", "r²SCAN+rVV10 relaxation of a molecule in our DFT code, with the learned potential OrbMol-v2 choosing the steps, 5 runs (2 to 32 atoms): 12 to 93 s each on 16 vCPUs (AMD EPYC).", "r²SCAN+rVV10 single point of a molecule in our DFT code, with a search for lower electronic states, 4 runs (2 to 16 atoms): 29 to 47 s each on 8 vCPUs (AMD EPYC).", "rev-vdW-DF2 single point of a molecule in our DFT code, with a search for lower electronic states, 3 runs (2 to 16 atoms): 18 to 47 s each on 8 vCPUs (AMD EPYC).", "RPBE single point of a molecule in our DFT code, with a search for lower electronic states, 3 runs (2 to 16 atoms): 9 to 29 s each on 8 vCPUs (AMD EPYC).", "HSE06-D3(BJ) single point of a molecule in our DFT code, with a search for lower electronic states, 2 runs (16 to 32 atoms): 27 to 95 s each on 16 vCPUs (AMD EPYC, Intel Xeon).", "ωB97M-V single point of a molecule in our DFT code, with a search for lower electronic states, 2 runs (16 to 32 atoms): 129 to 663 s each on 16 vCPUs (AMD EPYC, Intel Xeon).", "HSE06-D3(BJ) single point of a molecule in our DFT code, with a search for lower electronic states, 2 runs (2 to 4 atoms): 19 to 20 s each on 8 vCPUs (AMD EPYC).", "ωB97M-V single point of a molecule in our DFT code, with a search for lower electronic states, 2 runs (2 to 4 atoms): 63 to 66 s each on 8 vCPUs (AMD EPYC).", "r²SCAN+rVV10 single point of a molecule in our DFT code, with a search for lower electronic states (32 atoms): 78 s on 16 vCPUs (Intel Xeon).", "rev-vdW-DF2 single point of a molecule in our DFT code, with a search for lower electronic states (32 atoms): 58 s on 16 vCPUs (Intel Xeon).", "RPBE single point of a molecule in our DFT code, with a search for lower electronic states (32 atoms): 30 s on 16 vCPUs (Intel Xeon).", "r²SCAN+rVV10 single point of the bulk crystal in our DFT code, with a search for lower electronic states (8 atoms): 4 s on 16 vCPUs (AMD EPYC).", "rev-vdW-DF2 single point of the bulk crystal in our DFT code, with a search for lower electronic states (8 atoms): 4 s on 16 vCPUs (AMD EPYC).", "RPBE single point of the bulk crystal in our DFT code, with a search for lower electronic states (8 atoms): 3 s on 16 vCPUs (AMD EPYC).", "HSE06-D3(BJ) single point of the bulk crystal in our DFT code, with a search for lower electronic states (8 atoms): 42 s on 16 vCPUs (AMD EPYC).", "ωB97M-V single point of the bulk crystal in our DFT code, with a search for lower electronic states (8 atoms): 23 s on one H200."]}